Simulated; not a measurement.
{"formula": "Sr3CaV4O12", "space_group": "Cm", "property": "band gap", "method": {"name": "HSE06, without phonons or spin–orbit coupling", "program": "dft", "known_error": "In our tests on seven magnetic oxides of Ti or V, HSE06's gap was 0.9 to 2.2 eV wider than the measured one."}, "notes": ["HSE06 can hold up moments and open a false gap in a compound that is really a metal, as many with one d electron or a mixed valence are.", "The remaining notes are on the crystal's structure and ground state.", "r²SCAN+U can choose the wrong magnetic order, or give one to a crystal that really has none.", "A U can give moments to a compound with one d electron that really has none, as it does the metal SrVO₃, and VO₂, whose ions really pair.", "With a U, an order of the d orbitals can distort a crystal far more than it really does."], "structure": {"cell": {"a": 10.852, "b": 7.704, "c": 12.094, "beta": 116.46}, "sites": [["Sr", "4b", 0, 0.2492, 0], ["Sr", "4b", 0.1281, 0.2506, 0.7489], ["Sr", "4b", 0.2578, 0.2497, 0.4984], ["Ca", "4b", 0.377, 0.2495, 0.2478], ["V", "2a", 0.004, 0, 0.4973], ["V", "2a", 0.1292, 0, 0.2506], ["V", "2a", 0.2543, 0, 0.0012], ["V", "2a", 0.3792, 0, 0.7463], ["V", "2a", 0.5058, 0, 0.4936], ["V", "2a", 0.6287, 0, 0.2482], ["V", "2a", 0.7511, 0, 0.0032], ["V", "2a", 0.8776, 0, 0.7503], ["O", "2a", 0.0608, 0, 0.8654], ["O", "2a", 0.0829, 0, 0.3765], ["O", "2a", 0.1692, 0, 0.115], ["O", "2a", 0.1863, 0, 0.6233], ["O", "2a", 0.3178, 0, 0.8838], ["O", "2a", 0.324, 0, 0.3586], ["O", "2a", 0.4298, 0, 0.1405], ["O", "2a", 0.4369, 0, 0.615], ["O", "2a", 0.5706, 0, 0.8703], ["O", "2a", 0.5849, 0, 0.3887], ["O", "2a", 0.6718, 0, 0.1149], ["O", "2a", 0.6964, 0, 0.6347], ["O", "2a", 0.8239, 0, 0.8824], ["O", "2a", 0.8293, 0, 0.3621], ["O", "2a", 0.9292, 0, 0.1339], ["O", "2a", 0.9338, 0, 0.6164], ["O", "4b", 0.0047, 0.2501, 0.4945], ["O", "4b", 0.1289, 0.2571, 0.2508], ["O", "4b", 0.2514, 0.2487, 0.0055], ["O", "4b", 0.3776, 0.2403, 0.7495]], "relaxed_in": "r²SCAN+U (U = 1 eV on V)", "starting_structure": "a calculated one from the Materials Project"}, "values": {"band_gap_eV": 1.97, "gap_type": null, "least_direct_gap_eV": null, "sizes_of_the_largest_moments_within_atomic_spheres_μB": {"V": 0.77}}, "ground_state": {"method": "r²SCAN+U", "program": "dft", "energy_above_hull_meV_per_atom": 29, "band_gap_eV": 0.61, "magnetic_order": "antiferromagnetic"}, "notes_on_the_results": {"notes": ["Whether the gap is direct is left open, since the calculated cell, of 80 atoms, is nearly 16 copies of a smaller one, whose bands it folds together.", "The remaining notes are on the crystal's structure and ground state.", "The crystal's relaxation began in space group Fmmm with 40 atoms in the primitive cell, and didn't keep that symmetry."]}, "run_times": {"this_property": ["HSE06 single point with band energies (80 atoms, 6 k-points, bands at 2 k-points, spin-polarised): 3.2 min on 32 vCPUs (AMD EPYC)."]}}